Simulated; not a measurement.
{"formula": "TaFe2B2", "space_group": "I4/mmm", "property": "plasma frequency and Fermi velocity", "method": {"name": "r²SCAN", "program": "The DFT code and BoltzTraP2 26.3.1", "known_error": "In our tests on 28 metals, its plasma frequencies missed the measured ones by 13% in the median and were mostly too high, most of all in the magnets Fe and FeSn, at 1.7 and 2.6 times the measured."}, "notes": ["BoltzTraP2 interpolated the bands from 338 irreducible k-points. The sums over the Fermi surface are at 300 K, without spin–orbit coupling. The plasma frequency is Drude's, unscreened. All electrons are taken to have one mean free path λ, which isn't calculated. Correlations that make electrons heavier are left out.", "These are the figures of the magnetic order that is given, and can change much with that order.", "The remaining notes are on the crystal's structure and ground state.", "r²SCAN puts the magnetic metals Cr, Fe and Co too low in energy beside many of their compounds, so one that has been made can seem unstable, most of all where that element is among its competing phases.", "r²SCAN can give a metal moments that are too large, or that the real one lacks, and can choose the wrong order."], "caution": "The crystal's structure or ground state is in some doubt; see the notes after the results.", "structure": {"cell": {"a": 3.296, "c": 9.189}, "sites": [["Ta", "2a", 0, 0, 0], ["Fe", "4d", 0, 0.5, 0.25], ["B", "4e", 0, 0, 0.4054]], "relaxed_in": "r²SCAN", "starting_structure": "a calculated one from the Alexandria database"}, "values": {"plasma_frequency_eV": 5.08, "rms_fermi_velocity_1e5_m_per_s": 4.81, "resistivity_times_mean_free_path_1e-16_ohm_m2": 10.2, "lowest_plasma_frequency_eV": 4.55, "highest_plasma_frequency_eV": 6.01, "resistivity_times_mean_free_path_along_best_axis_1e-16_ohm_m2": 7.91, "resistivity_times_mean_free_path_along_worst_axis_1e-16_ohm_m2": 11.9, "spin_polarisation_of_current_percent": 21}, "ground_state": {"method": "r²SCAN", "program": "dft", "energy_above_hull_meV_per_atom": 55, "magnetic_order": "ferromagnetic", "kind_of_order_is_decided_in_this_method": false}, "notes_on_the_results": {"notes": ["The plasma frequency is 4.55 eV in the ab plane and 6.01 along c, with a root mean square of 5.08.", "The resistivity times λ is 11.9 × 10⁻¹⁶ Ω m² in the ab plane and 7.91 along c, with a harmonic mean of 10.2.", "The mean plasma frequency is 3.95 eV for the majority spin and 3.20 eV for the minority spin, which add in squares. In these sums the two spins have 0.23 and 0.19 states per eV and atom, with root-mean-square velocities of 5.06 and 4.49 × 10⁵ m/s. With one relaxation time, the current's spin polarisation is 21%, in favour of the majority spin.", "The remaining notes are on the crystal's structure and ground state.", "The magnetic order is undecided, since the lowest states are too close to rank with confidence."]}, "run_times": {"this_property": ["r²SCAN single point with band energies (5 atoms, 1,728 k-points, bands at 153 k-points, spin-polarised): 21 s on 4 vCPUs (AMD EPYC).", "r²SCAN single point with band energies, 2 runs (5 atoms, 1,728 k-points, spin-polarised): 8 s (bands at 338 k-points) and 11 s (bands at 320 k-points) on 16 vCPUs (AMD EPYC).", "BoltzTraP2, band interpolation and Boltzmann transport, 2 runs (5 atoms, 8 bands): 10 s (153 irreducible k-points) and 10 s (338 irreducible k-points) on 4 vCPUs (AMD EPYC).", "Together these used 7.8 vCPU-minutes."]}}